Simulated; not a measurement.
{"title": "On InF₃(01-12), one In atom takes 1 CF₃COO in exchange for the surface's halide", "sort": "ligand exchange", "process": "A model of a step in thermal atomic layer etching. Materials and reagents are varied systematically, so this pair needn't be a known or workable etch.", "surface": "InF₃(01-12). The reacting atom is one of the top In atoms, chosen for its low coordination. It starts with 6 F as neighbours, of which no F is terminal.", "notation": "Each energy is that of its equation's right side less the left, so it's negative where energy is released. What isn't in square brackets is a gas.", "series": [{"series": "On fluorides and fluorinated surfaces, a metal atom takes 1 CF₃COO in exchange for the surface's halide", "what_changes": "the surface", "here": "InF₃(01-12)"}, {"series": "On InF₃(01-12), one In atom takes 1 of an anionic ligand in exchange for the surface's halide", "what_changes": "the ligand", "here": "CF₃COO"}, {"series": "On InF₃(01-12), one In atom takes one CF₃COO after another", "what_changes": "their number", "here": 1}], "method": {"slab": "The slab was cut from the crystal, at r²SCAN+rVV10's lattice, as a stoichiometric and nonpolar one whose ending the learned potential PET-MAD chose. Both its sides were relaxed in r²SCAN+rVV10 before its lowest atoms were held. As it relaxed, the face rebuilt itself, so that its top octahedra share edges in pairs, and none has a terminal F. For this record DFT relaxed all but the 24 held atoms of the slab's 96 (In₂₄F₇₂), in a periodic cell of 11.46 by 11.74 Å at 61° (1.17 nm²) that is 30 Å high.", "dft": "Plane-wave PAW DFT in our DFT code, with a cutoff of 570 eV (around which the plane waves fade out), the Γ point alone, Gaussian smearing of 0.02 eV and a dipole correction. Each gas is one molecule in a box, at the same cutoff. Structures were converged on r²SCAN+rVV10's own forces, to 0.03 eV/Å unless a doubt says otherwise, by our optimiser, in which a learned potential only chooses the next point. Each energy is then a single point with a search for lower electronic states, magnetic ones included. The values in HSE06-D3(BJ), rev-vdW-DF2, RPBE and ωB97M-V are such single points on r²SCAN+rVV10's structures, and not those methods' own minima or saddles. RPBE has no dispersion term, so can put a state that dispersion binds, as it does a large adsorbed molecule, far too high.", "search": "Each changed surface was searched with the potential PET-MAD-S 1.6, learned from r²SCAN without spin, with D3(BJ) added, in 144 to 480 relaxations from random starts, short hot dynamics, ligands placed anew and hops of anions. Only forms in which every ligand is whole and bonded to the reacting atom, and no other metal atom has moved by over 1.6 Å, were counted. Those counts include a deeper search, from new starts and with more moves of anions, for the surface without its In atom and 3 F. The vacancy was also searched without the limit on moves, which found nothing over 0.1 eV below the given form. More starts were then made from these states' forms and their relatives' (with other ligands, or more or fewer, on this slab or a like one), and most were first relaxed and ranked with a second learned potential. Such a start led DFT to the given form of [the surface without its In atom and 3 F]. This record's counts and times leave out that ranking, and the starts that weren't kept. Molecules' shapes and spins were searched with the learned potential OrbMol-v2. DFT relaxed the lowest one or few of each, and its own lowest is given. A lower form may exist.", "crystal": "The bulk crystal is InF₃ in the space group R-3c, relaxed in r²SCAN+rVV10, with a 5×5×5 mesh of k-points."}, "known_errors": ["This sort missed our check against the temperatures at which chlorosilanes and TiCl₄ begin to etch fluoride powders, which tests only an order. Over 17 cases, the energy of an atom's whole removal from one flat face in r²SCAN+rVV10 put 28 of 38 like pairs (74%) in the measured order, where the mark was 75% and chance gives 50%. Those cases rest on seven slabs, and no other ligand or sort of surface was tested.", "A search with twice the effort and another seed led DFT to a form of one of the changed surfaces over 0.1 eV lower in 11 of 46 repeated cases (by up to 1.33 eV). Those repeats were made without any deeper search. On halides, slabs with 1.5 to 2.1 times the atoms changed 12 cases' energies by 0.076 eV on average (2.1% of their mean size), and by at most 0.22. VASP, on the same structures and where it found the same total moments, changed 26 cases' energies by 0.035 eV on average (1.3% of their mean size), and by at most 0.18. A finer k-mesh changed 24 cases' energies by 0.007 eV on average (0.2% of their mean size), and by at most 0.08.", "With two or more ligands on the atom, one search alone can miss a far lower form. ", "Molecules and crystals passed our check of the changes between like cases, against measured or tabulated enthalpies, which include the vibrations that these energies lack. r²SCAN+rVV10's mean errors, with their shares of the enthalpies' mean size, were 0.17 eV (5%) for 19 sublimations of halides, 0.10 eV (9%) for 13 gaseous dimers and adducts, 0.31 eV (33%) for 9 gas reactions that each exchange two to four F for Cl (half of it from InF₃ alone) and 0.33 eV (35%) for 4 reactions that form gaseous acetylacetonates. In the first two groups its values mostly lie above the enthalpies. On r²SCAN+rVV10's structures the four shares were 4, 8, 50 and 52% in HSE06-D3(BJ); 11, 10, 39 and 46% in rev-vdW-DF2; 43, 42, 41 and 53% in RPBE; 4, 5, 35 and 24% in ωB97M-V.", "Energies are electronic ones, extrapolated to no smearing, with no zero-point, thermal or entropy terms and no spin–orbit coupling. They hold for this slab and coverage, and the slab's size wasn't varied for this case.", "These are differences between minima. No barrier was calculated, nor any decomposition of the ligands, and each gas is the one written molecule, though some would condense or form larger ones."], "values": [{"quantity": "energy to take up the last ligand from its acid", "definition": "[the starting surface] + CF₃COOH → [the surface with 1 CF₃COO on its In atom and 1 F fewer] + HF", "eV": {"r²SCAN+rVV10": -0.68, "HSE06-D3(BJ)": -0.72, "rev-vdW-DF2": -0.61, "RPBE": -0.28, "ωB97M-V": -0.69}, "agreement": "The 4 methods with dispersion agree on the sign, and span 0.11 eV, or 16% of r²SCAN+rVV10's value. RPBE, without dispersion, has the same sign as r²SCAN+rVV10."}, {"quantity": "energy for the atom to leave with its ligands", "definition": "[the surface with 1 CF₃COO on its In atom and 1 F fewer] → [the surface without its In atom and 3 F] + InF₂(CF₃COO)", "eV": {"r²SCAN+rVV10": 4.98, "HSE06-D3(BJ)": 4.61, "rev-vdW-DF2": 3.99, "RPBE": 2.42, "ωB97M-V": 4.85}, "agreement": "The 4 methods with dispersion agree on the sign, and span 0.99 eV, or 20% of r²SCAN+rVV10's value. RPBE, without dispersion, has the same sign as r²SCAN+rVV10."}, {"quantity": "energy for the atom to leave as its plain halide", "definition": "[the starting surface] → [the surface without its In atom and 3 F] + InF₃", "eV": {"r²SCAN+rVV10": 4.86, "HSE06-D3(BJ)": 4.41, "rev-vdW-DF2": 3.85, "RPBE": 2.49, "ωB97M-V": 4.68}, "agreement": "The 4 methods with dispersion agree on the sign, and span 1.01 eV, or 21% of r²SCAN+rVV10's value. RPBE, without dispersion, has the same sign as r²SCAN+rVV10."}, {"quantity": "energy of the whole removal from this site", "definition": "[the starting surface] + CF₃COOH → [the surface without its In atom and 3 F] + InF₂(CF₃COO) + HF", "eV": {"r²SCAN+rVV10": 4.31, "HSE06-D3(BJ)": 3.89, "rev-vdW-DF2": 3.38, "RPBE": 2.15, "ωB97M-V": 4.16}, "agreement": "The 4 methods with dispersion agree on the sign, and span 0.93 eV, or 22% of r²SCAN+rVV10's value. RPBE, without dispersion, has the same sign as r²SCAN+rVV10."}, {"quantity": "energy of the whole removal from the bulk crystal", "definition": "[one In atom's share of the bulk crystal] + CF₃COOH → InF₂(CF₃COO) + HF", "eV": {"r²SCAN+rVV10": 3.12, "HSE06-D3(BJ)": 2.81, "rev-vdW-DF2": 2.47, "RPBE": 1.6, "ωB97M-V": 2.99}, "agreement": "The 4 methods with dispersion agree on the sign, and span 0.65 eV, or 21% of r²SCAN+rVV10's value. RPBE, without dispersion, has the same sign as r²SCAN+rVV10."}], "states": {"about": "All of these are r²SCAN+rVV10's, unless a key names another method. An atom's number is its place in the cell, and a bonded neighbour is any atom within about 1.3 times the sum of the covalent radii. A slab's gap and edges are those of the whole thin slab at its k-points, surface states and underside included, so they aren't the material's own. Where a molecule has no bound empty level, its LUMO is a state of its box. The dipole is the whole cell's, and is positive where its positive end is on top. Numbers differ from state to state. Positions are those of the reacting atom, its ligands and their bonded neighbours, or of the atoms around a vacancy, with the vacuum along +z.", "each": [{"state": "the starting surface", "formula": "In₂₄F₇₂", "bonded_neighbours_Å": {"In22": "F41 2.08, F42 2.08, F74 2.09, F86 2.09, F88 2.10, F91 2.13"}, "bonds_that_tie_it_to_the_surface_Å": {"In22": [2.08, 2.08, 2.09, 2.09, 2.1, 2.13]}, "bader_charges_e": {"In22": 2.23}, "gap_eV": {"r²SCAN+rVV10": 4.75, "HSE06-D3(BJ)": 6.19}, "band_edges_from_the_vacuum_eV": {"r²SCAN+rVV10": {"highest_filled": -9.62, "lowest_empty": -4.87}, "HSE06-D3(BJ)": {"highest_filled": -10.73, "lowest_empty": -4.55}}, "dipole_e_Å": -0.01, "positions_Å": "In22 2.01 -0.08 14.93; F41 0.46 1.10 15.64; F42 1.37 0.62 13.08; F74 3.32 1.38 15.64; F86 3.42 -1.03 13.72; F88 0.45 -1.48 14.90; F91 3.22 -1.28 16.20"}, {"state": "the surface with 1 CF₃COO on its In atom and 1 F fewer", "formula": "In₂₄C₂O₂F₇₄", "bonded_neighbours_Å": {"In22": "F41 2.06, F90 2.06, F42 2.07, F87 2.10, F74 2.12, O96 2.14"}, "bonds_that_tie_it_to_the_surface_Å": {"In22": [2.06, 2.06, 2.07, 2.1, 2.12]}, "ligands'_bonds_to_metal_atoms_Å": ["CF₃COO: O96–In22 2.14, O102–In24 2.13"], "rise_from_its_starting_place_Å": 0.04, "bader_charges_e": {"In22": 2.22, "O96": -1.23, "O102": -1.23, "sum over the ligands": -0.68}, "gap_eV": {"r²SCAN+rVV10": 3.88, "HSE06-D3(BJ)": 5.09}, "band_edges_from_the_vacuum_eV": {"r²SCAN+rVV10": {"highest_filled": -8.96, "lowest_empty": -5.08}, "HSE06-D3(BJ)": {"highest_filled": -9.86, "lowest_empty": -4.77}}, "dipole_e_Å": -0.19, "positions_Å": "In22 1.85 -0.04 14.97; In24 4.51 -2.62 14.92; F41 0.23 1.05 15.62; F42 1.44 0.66 13.07; F74 3.28 1.38 15.60; F87 0.39 -1.51 14.68; F90 3.44 -1.04 14.12; O96 2.23 -0.88 16.90; C97 3.27 -1.33 17.42; C98 3.32 -1.26 18.97; F99 4.03 -2.28 19.47; F100 3.92 -0.11 19.32; F101 2.10 -1.29 19.50; O102 4.30 -1.79 16.88"}, {"state": "CF₃COOH", "formula": "C₂HO₂F₃", "bonded_neighbours_Å": {"H1": "O2 0.97"}, "bader_charges_e": {"H1": 0.61, "O8": -1.18}}, {"state": "HF", "formula": "HF", "bonded_neighbours_Å": {"H1": "F2 0.92"}, "bader_charges_e": {"H1": 0.72, "F2": -0.72}}, {"state": "the surface without its In atom and 3 F", "formula": "In₂₃F₆₉", "other_starts_relaxed_by_dft_lie_higher_by_eV": [0.22, 0.49, 0.71, 0.75], "bonded_neighbours_Å": {"F41": "In21 2.05, In8 2.10", "In21": "F40 1.93, F34 2.05, F41 2.05, F81 2.09, F69 2.09", "F40": "In21 1.93", "F84": "In9 2.07, In23 2.17", "F72": "In20 2.10, In17 2.14", "In23": "F59 2.07, F75 2.09, F68 2.10, F87 2.10, F74 2.15, F84 2.17", "F87": "In23 2.10, In9 2.14", "In9": "F84 2.07, F77 2.09, F82 2.10, F88 2.10, F43 2.10, F87 2.14"}, "gap_eV": {"r²SCAN+rVV10": 3.93, "HSE06-D3(BJ)": 5.39}, "dipole_e_Å": -0.36, "positions_Å": "In9 -5.19 -0.58 14.92; In21 -0.12 1.24 14.42; In23 -7.16 -3.26 14.96; F40 -0.06 1.31 16.34; F41 1.30 0.51 13.12; F72 3.00 3.24 15.85; F84 -6.94 -1.30 14.07; F87 -6.02 -2.05 16.24"}, {"state": "InF₂(CF₃COO)", "formula": "InC₂O₂F₅", "bonded_neighbours_Å": {"In1": "F2 1.92, F3 1.92, O4 2.19, O10 2.20, C5 2.50"}, "bader_charges_e": {"In1": 2.02, "F2": -0.69, "F3": -0.69, "O4": -1.19, "O10": -1.19}, "homo_lumo_gap_eV": {"r²SCAN+rVV10": 5.43, "HSE06-D3(BJ)": 6.7}, "positions_Å": "In1 8.77 10.87 7.96; F2 8.52 11.82 9.62; F3 9.59 11.62 6.39; O4 7.19 9.41 7.53; C5 7.99 8.50 7.86; C6 7.48 7.04 7.78; F7 8.41 6.18 8.18; F8 6.40 6.91 8.56; F9 7.14 6.76 6.52; O10 9.17 8.72 8.23"}, {"state": "InF₃", "formula": "InF₃", "bonded_neighbours_Å": {"In1": "F4 1.92, F3 1.92, F2 1.92"}, "bader_charges_e": {"In1": 2.05, "F4": -0.68}}]}, "run_times": ["r²SCAN+rVV10 relaxation in our DFT code, with the learned potential PET-MAD choosing the steps, 12 runs (92 to 102 atoms): 27 to 75 s each on 16 vCPUs (AMD EPYC, AMD EPYC 9755, Intel Xeon).", "r²SCAN+rVV10 single point in our DFT code, with a search for lower electronic states, 12 runs (92 to 102 atoms): 34 to 104 s each on 16 vCPUs (AMD EPYC, AMD EPYC 9755, Intel Xeon 6975P-C).", "search for low forms with the learned potential PET-MAD and D3(BJ), 5 runs (92 to 102 atoms): 990 to 2,732 s each on 16 vCPUs (AMD EPYC).", "search for low forms with the learned potential PET-MAD and D3(BJ) (96 atoms): 1,426 s on 32 vCPUs (AMD EPYC).", "rev-vdW-DF2 single point in our DFT code, with a search for lower electronic states, 4 runs (92 to 102 atoms): 29 to 76 s each on 16 vCPUs (AMD EPYC, AMD EPYC 9755, Intel Xeon).", "RPBE single point in our DFT code, with a search for lower electronic states, 4 runs (92 to 102 atoms): 19 to 54 s each on 16 vCPUs (AMD EPYC, AMD EPYC 9755, Intel Xeon 6975P-C).", "HSE06-D3(BJ) single point in our DFT code, with a search for lower electronic states, 2 runs (92 to 96 atoms): 15 s each on one H200.", "ωB97M-V single point in our DFT code, with a search for lower electronic states, 2 runs (92 to 96 atoms): 20 to 52 s each on one H200.", "HSE06-D3(BJ) single point in our DFT code, with a search for lower electronic states, 2 runs (92 to 102 atoms): 12 to 13 s each on one H100.", "ωB97M-V single point in our DFT code, with a search for lower electronic states, 2 runs (92 to 102 atoms): 25 to 29 s each on one H100.", "search for a molecule's low forms with the learned potential OrbMol-v2, 4 runs (2 to 10 atoms): 16 to 28 s each on 8 vCPUs (AMD EPYC).", "r²SCAN+rVV10 relaxation of a molecule in our DFT code, with the learned potential OrbMol-v2 choosing the steps, 4 runs (2 to 10 atoms): 12 to 36 s each on 16 vCPUs (AMD EPYC).", "r²SCAN+rVV10 single point of a molecule in our DFT code, with a search for lower electronic states, 3 runs (2 to 8 atoms): 32 to 38 s each on 8 vCPUs (AMD EPYC).", "rev-vdW-DF2 single point of a molecule in our DFT code, with a search for lower electronic states, 3 runs (2 to 8 atoms): 18 to 27 s each on 8 vCPUs (AMD EPYC).", "RPBE single point of a molecule in our DFT code, with a search for lower electronic states, 3 runs (2 to 8 atoms): 9 to 14 s each on 8 vCPUs (AMD EPYC).", "HSE06-D3(BJ) single point of a molecule in our DFT code, with a search for lower electronic states (8 atoms): 15 s on one H200.", "ωB97M-V single point of a molecule in our DFT code, with a search for lower electronic states (8 atoms): 19 s on one H200.", "HSE06-D3(BJ) single point of a molecule in our DFT code, with a search for lower electronic states, 2 runs (2 to 4 atoms): 19 to 23 s each on 8 vCPUs (AMD EPYC).", "ωB97M-V single point of a molecule in our DFT code, with a search for lower electronic states, 2 runs (2 to 4 atoms): 58 to 66 s each on 8 vCPUs (AMD EPYC).", "r²SCAN+rVV10 single point of a molecule in our DFT code, with a search for lower electronic states (10 atoms): 112 s on 16 vCPUs (Intel Xeon).", "rev-vdW-DF2 single point of a molecule in our DFT code, with a search for lower electronic states (10 atoms): 20 s on 16 vCPUs (AMD EPYC).", "RPBE single point of a molecule in our DFT code, with a search for lower electronic states (10 atoms): 17 s on 16 vCPUs (Intel Xeon).", "HSE06-D3(BJ) single point of a molecule in our DFT code, with a search for lower electronic states (10 atoms): 10 s on one H100.", "ωB97M-V single point of a molecule in our DFT code, with a search for lower electronic states (10 atoms): 14 s on one H100.", "r²SCAN+rVV10 single point of the bulk crystal in our DFT code, with a search for lower electronic states (8 atoms): 4 s on 16 vCPUs (AMD EPYC).", "rev-vdW-DF2 single point of the bulk crystal in our DFT code, with a search for lower electronic states (8 atoms): 5 s on 16 vCPUs (AMD EPYC).", "RPBE single point of the bulk crystal in our DFT code, with a search for lower electronic states (8 atoms): 4 s on 16 vCPUs (AMD EPYC).", "HSE06-D3(BJ) single point of the bulk crystal in our DFT code, with a search for lower electronic states (8 atoms): 83 s on 16 vCPUs (AMD EPYC).", "ωB97M-V single point of the bulk crystal in our DFT code, with a search for lower electronic states (8 atoms): 22 s on one H200."]}